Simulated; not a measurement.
{"material": "amorphous SiO₂/largely crystalline HfO₂ with an oxide layer of 50% Pm and 50% Zr, at 3.6×10¹⁴ cations/cm²", "family": "thinner and thicker dipole layers between amorphous silica and largely crystalline hafnia", "design": {"dopant": "Pm", "codopant": "Zr", "share": 50, "cations": 4}, "added_cations_1e14_per_cm2": {"Pm": 1.81, "Zr": 1.81}, "method": "Learned potentials made this structure. NEP89 quenched the two films, and PET-MAD relaxed them, and then, with every mass set to 25 u, melted the middle of the stack at 5000 K, held it at 3200 K for 4.5 ps, cooled it to 1400 K in 9 ps and then to 100 K, and relaxed it. r²SCAN in our DFT code at 500 eV (PAW, Γ point, dipole correction) then relaxed it for up to 12 steps, towards 0.12 eV/Å. Atoms tagged 0 stayed where the potentials put them, and those tagged 2 moved as one body. The undoped stacks' and crystalline oxides' values were calculated beforehand in our DFT code, with the same PAW files. A threshold shift is the vacuum step of a blank, which is the same stack with a layer of HfO₂, less this stack's. The learned potential is poor for open 4f shells, so it melted La in place of Pm, and only the DFT relaxation tells the two apart. There Pm is trivalent, with its 4f electrons held in the core, so their levels are left out of the gap. The blank's layer has as many cations as this one. What HSE06 adds to the blank is taken from a blank with eight. No cell was tested for whether bonds still join the silica to the hafnia.", "check_against_measurements": "At this dose the method failed its check. With La, Al and Y, mean shifts from the blank were 0.165 V off, where predicting no shift gives 0.166, though the three came out in the measured order. From the stack with no layer, which wasn't the check's zero, they were 0.05 V off. The measured values were interpolated or scaled from other doses, and the other elements and quantities are unchecked at this one. No measured shift was compared for Pm. No measured shift was compared for Zr.", "limits": "There is no silicon channel, gate metal or fixed charge, and the layer was put at the interface by hand. The potentials have no explicit long-range electrostatics. PET-MAD's energies favour large dipoles more than r²SCAN's do, so it probably exaggerates differences between layers. The slab's free faces can set its gap. The melt's height is fixed by an assumed volume for each oxide, which the added thickness mostly repeats.", "note": "This is one small glass. Its step scatters from glass to glass by 0.6 to 1.2 V, depending on the layer, so only the mean of many is a prediction. A state's shares are as our DFT code divides it among the atoms, and another division would give other shares.", "caution": "Some of these results are doubtful; see the notes after them.", "zero_of_the_shifts": "The blank only adds HfO₂ to HfO₂, which should shift nothing, yet its vacuum step lies 0.21 ± 0.05 V from that of the stack with no layer, for an unknown cause. So the zero of these shifts is unsure by about that much, and those from the blank were mostly more negative than the measured ones.", "threshold_shift_of_all_cells_V": {"mean": -0.258, "standard_error": 0.069, "cells": 127, "mean_from_the_stack_with_no_layer": -0.045}, "r2SCAN": {"vacuum_step_hafnia_less_silica_eV": -0.596, "slab_gap_eV": 4.423, "highest_filled_state_shares": {"O": 0.95, "Si": 0.0, "Hf": 0.04, "Pm": 0.0, "Zr": 0.0}, "lowest_empty_state_shares": {"O": 0.45, "Si": 0.03, "Hf": 0.17, "Pm": 0.3, "Zr": 0.05}, "threshold_shift_V": -1.196, "largest_force_left_eV_per_angstrom": 0.099, "dopants": {"Pm": {"effective_coordination_number": 4.42, "oxygen_bond_angstrom": 2.322, "share_of_its_oxygens_on_Si": 0.38, "share_of_its_oxygens_on_Hf": 0.75}, "Zr": {"effective_coordination_number": 4.74, "oxygen_bond_angstrom": 2.036, "share_of_its_oxygens_on_Si": 0.33, "share_of_its_oxygens_on_Hf": 0.67}}, "Si_O_Si_bridges": 44, "oxygens_on_one_Si": 8, "O_O_bonds": 0}, "structure_from_the_learned_potentials": {"cell_angstrom": [10.5, 10.5, 28.0], "elements": "O Si O O O O O O O O O O O Si Si Si O O Si Si O O O O Si Si O Si Si O Si O Si O O O O Si O Si Si O O O Si O O O O O Si O O O O O O O Si O Si O Si O O Si Si Si Si O O O O Hf O O O Hf O O O Hf O O Hf O O Hf Hf O O Hf O O O O Hf O O O O Hf Hf O Hf O Hf Hf O Hf O O O Hf O O Hf O O Hf O O O Hf Hf O Hf O O O O Hf Hf O O Hf O O O O O Hf O O O Pm Zr O O O O Pm Zr O O", "tags": "10011000111011110011001000001110011011000111110101101001111000011100110012112122211122112221111112212122222121121222112122112111221221122111222111111111111", "positions_angstrom": [[7.585, 8.984, 12.12], [8.002, 7.991, 6.148], [7.133, 3.147, 7.519], [8.106, 6.416, 9.509], [1.482, 6.643, 10.888], [8.863, 3.274, 5.611], [6.727, 7.056, 5.761], [1.797, 2.548, 8.598], [10.026, 7.573, 12.425], [5.356, 5.843, 13.025], [1.939, 8.482, 12.845], [3.029, 1.208, 6.684], [9.864, 10.178, 12.217], [6.268, 9.992, 12.064], [9.718, 3.503, 11.806], [6.417, 6.162, 14.28], [7.755, 9.486, 5.486], [6.931, 1.698, 5.262], [5.119, 4.988, 11.676], [1.848, 9.673, 13.953], [6.109, 5.636, 7.894], [7.339, 0.576, 7.622], [10.325, 3.465, 10.305], [2.779, 5.827, 8.499], [5.842, 5.8, 6.307], [6.678, 1.872, 8.389], [9.803, 2.257, 8.066], [6.895, 0.259, 6.063], [4.714, 8.863, 9.53], [1.587, 6.065, 13.552], [1.149, 7.13, 12.41], [10.271, 7.116, 8.279], [10.006, 3.238, 6.748], [1.783, 0.5, 12.902], [5.46, 3.362, 11.897], [5.298, 10.439, 6.066], [6.142, 5.376, 10.509], [6.806, 2.513, 11.463], [10.113, 4.796, 7.194], [2.876, 5.554, 6.9], [8.895, 7.682, 8.937], [6.985, 2.174, 9.906], [8.108, 3.33, 11.914], [5.378, 9.821, 10.687], [9.156, 8.783, 11.736], [10.302, 2.142, 12.578], [8.03, 8.326, 7.732], [3.674, 5.331, 11.006], [1.516, 6.285, 6.315], [5.392, 9.958, 13.372], [0.504, 0.808, 11.94], [4.183, 9.732, 8.231], [6.895, 1.045, 12.156], [0.881, 2.665, 6.099], [4.234, 6.1, 6.176], [9.25, 8.713, 10.122], [3.115, 9.728, 14.969], [3.504, 7.906, 10.025], [2.862, 6.402, 10.05], [3.01, 3.944, 6.706], [10.464, 6.344, 6.855], [6.355, 4.455, 5.491], [4.367, 0.51, 7.269], [10.135, 4.77, 12.605], [0.641, 1.023, 10.333], [6.517, 6.312, 9.28], [2.219, 2.569, 7.018], [7.271, 3.165, 5.906], [0.371, 2.301, 9.322], [5.89, 7.797, 9.236], [9.401, 7.14, 5.849], [5.075, 1.674, 8.172], [3.482, 3.838, 15.544], [8.95, 10.086, 22.31], [3.699, 10.164, 18.378], [10.23, 9.957, 18.225], [5.45, 8.622, 20.917], [8.818, 6.166, 18.593], [1.95, 0.845, 20.73], [1.951, 3.37, 20.919], [7.201, 0.879, 22.686], [6.968, 8.705, 16.52], [3.742, 2.046, 19.129], [5.364, 10.151, 16.411], [7.199, 7.503, 21.207], [3.699, 6.13, 22.678], [2.812, 6.835, 16.638], [3.41, 3.238, 17.525], [1.951, 10.087, 22.312], [3.702, 8.938, 22.738], [8.948, 0.839, 20.727], [5.477, 0.819, 18.468], [7.186, 10.078, 18.214], [7.176, 7.245, 19.216], [0.16, 1.924, 19.047], [6.068, 4.987, 15.369], [6.962, 3.627, 16.404], [3.701, 0.88, 22.682], [1.951, 8.62, 20.919], [7.935, 5.957, 13.797], [5.451, 6.096, 20.725], [2.12, 6.245, 18.558], [3.7, 2.255, 21.211], [8.95, 3.365, 20.922], [5.45, 4.839, 22.307], [7.197, 3.689, 22.737], [3.699, 7.506, 21.208], [0.029, 3.249, 17.095], [7.199, 8.937, 22.734], [3.677, 8.82, 16.832], [5.356, 7.671, 17.289], [0.202, 3.686, 22.737], [3.939, 4.884, 18.549], [5.451, 10.088, 22.31], [8.952, 8.616, 20.919], [0.198, 6.128, 22.687], [8.791, 0.82, 18.614], [3.647, 7.405, 19.129], [8.954, 6.089, 20.726], [1.67, 0.397, 18.52], [1.945, 6.094, 20.728], [3.701, 3.689, 22.736], [6.902, 2.078, 14.973], [10.323, 8.643, 16.509], [0.2, 7.5, 21.212], [8.792, 4.13, 15.77], [5.482, 6.216, 18.64], [9.108, 1.77, 16.833], [0.201, 8.936, 22.738], [7.2, 6.13, 22.678], [1.855, 1.842, 17.121], [1.95, 4.838, 22.31], [7.199, 2.252, 21.212], [0.25, 7.041, 18.918], [1.708, 4.547, 17.485], [0.201, 2.251, 21.211], [5.45, 3.372, 20.916], [0.655, 4.003, 15.233], [9.662, 4.431, 18.322], [1.724, 9.148, 17.289], [5.453, 0.846, 20.73], [8.95, 4.837, 22.31], [0.198, 0.877, 22.682], [7.139, 2.017, 19.076], [0.2, 6.785, 15.68], [4.781, 1.158, 14.708], [2.192, 5.325, 15.373], [6.342, 7.641, 14.9], [8.594, 9.644, 15.707], [5.268, 2.354, 17.058], [0.489, 9.698, 14.834], [8.84, 1.053, 14.569], [9.715, 5.441, 14.467], [6.98, 4.98, 17.993], [8.604, 7.53, 17.095]]}, "structure_after_r2SCAN": {"cell_angstrom": [10.5, 10.5, 28.0], "elements": "O Si O O O O O O O O O O O Si Si Si O O Si Si O O O O Si Si O Si Si O Si O Si O O O O Si O Si Si O O O Si O O O O O Si O O O O O O O Si O Si O Si O O Si Si Si Si O O O O Hf O O O Hf O O O Hf O O Hf O O Hf Hf O O Hf O O O O Hf O O O O Hf Hf O Hf O Hf Hf O Hf O O O Hf O O Hf O O Hf O O O Hf Hf O Hf O O O O Hf Hf O O Hf O O O O O Hf O O O Pm Zr O O O O Pm Zr O O", "tags": "10011000111011110011001000001110011011000111110101101001111000011100110012112122211122112221111112212122222121121222112122112111221221122111222111111111111", "positions_angstrom": [[7.382, 8.983, 12.083], [8.002, 7.991, 6.148], [7.133, 3.147, 7.519], [8.061, 6.439, 9.528], [1.313, 6.719, 10.753], [8.863, 3.274, 5.611], [6.727, 7.056, 5.761], [1.797, 2.548, 8.598], [9.789, 7.582, 12.338], [4.901, 5.731, 12.938], [1.622, 8.56, 12.702], [3.029, 1.208, 6.684], [9.596, 10.259, 12.153], [6.096, 10.026, 12.059], [9.534, 3.575, 11.736], [5.95, 6.101, 14.157], [7.755, 9.486, 5.486], [6.931, 1.698, 5.262], [4.878, 4.922, 11.558], [1.454, 9.684, 13.862], [6.109, 5.636, 7.894], [7.339, 0.576, 7.622], [10.245, 3.503, 10.276], [2.779, 5.827, 8.499], [5.842, 5.8, 6.307], [6.678, 1.872, 8.389], [9.803, 2.257, 8.066], [6.895, 0.259, 6.063], [4.655, 8.854, 9.531], [1.474, 6.087, 13.338], [0.918, 7.158, 12.278], [10.271, 7.116, 8.279], [10.006, 3.238, 6.748], [1.512, 0.566, 12.907], [5.279, 3.307, 11.71], [5.298, 10.439, 6.066], [5.961, 5.464, 10.506], [6.677, 2.511, 11.42], [10.113, 4.796, 7.194], [2.876, 5.554, 6.9], [8.895, 7.682, 8.937], [7.006, 2.138, 9.895], [7.919, 3.41, 11.875], [5.232, 9.856, 10.682], [8.954, 8.826, 11.688], [10.034, 2.207, 12.545], [8.03, 8.326, 7.732], [3.432, 5.211, 10.894], [1.516, 6.285, 6.315], [5.199, 10.094, 13.346], [0.255, 0.879, 11.928], [4.183, 9.732, 8.231], [6.832, 1.042, 12.113], [0.881, 2.665, 6.099], [4.234, 6.1, 6.176], [9.155, 8.774, 10.083], [2.698, 9.707, 14.885], [3.47, 7.871, 10.037], [2.737, 6.409, 10.024], [3.01, 3.944, 6.706], [10.464, 6.344, 6.855], [6.355, 4.455, 5.491], [4.367, 0.51, 7.269], [9.881, 4.91, 12.461], [0.535, 1.067, 10.341], [6.467, 6.347, 9.286], [2.219, 2.569, 7.018], [7.271, 3.165, 5.906], [0.351, 2.337, 9.322], [5.866, 7.842, 9.209], [9.401, 7.14, 5.849], [5.075, 1.674, 8.172], [2.985, 3.655, 15.274], [8.336, 10.039, 22.022], [3.122, 10.088, 18.218], [9.664, 9.945, 17.938], [4.836, 8.576, 20.628], [8.234, 6.115, 18.333], [1.336, 0.798, 20.442], [1.337, 3.324, 20.63], [6.587, 0.833, 22.398], [6.451, 8.667, 16.303], [3.123, 1.967, 18.853], [4.828, 10.105, 16.305], [6.586, 7.457, 20.918], [3.085, 6.083, 22.39], [2.293, 6.738, 16.389], [2.848, 3.161, 17.279], [1.337, 10.041, 22.023], [3.088, 8.891, 22.45], [8.334, 0.793, 20.439], [4.912, 0.727, 18.231], [6.653, 10.013, 18.02], [6.582, 7.213, 18.921], [-0.43, 1.895, 18.761], [5.622, 4.952, 15.276], [6.497, 3.51, 16.247], [3.087, 0.833, 22.393], [1.337, 8.574, 20.631], [7.443, 5.924, 13.59], [4.837, 6.05, 20.437], [1.519, 6.184, 18.27], [3.086, 2.208, 20.923], [8.336, 3.319, 20.634], [4.837, 4.792, 22.019], [6.583, 3.643, 22.448], [3.085, 7.459, 20.92], [-0.516, 3.213, 16.827], [6.585, 8.891, 22.445], [3.146, 8.713, 16.721], [4.836, 7.573, 17.016], [-0.412, 3.64, 22.448], [3.372, 4.81, 18.287], [4.837, 10.042, 22.022], [8.338, 8.57, 20.63], [-0.416, 6.081, 22.398], [8.221, 0.789, 18.341], [3.057, 7.355, 18.82], [8.34, 6.043, 20.437], [1.111, 0.348, 18.27], [1.331, 6.047, 20.44], [3.087, 3.642, 22.448], [6.364, 2.066, 14.748], [9.798, 8.611, 16.273], [-0.414, 7.454, 20.924], [8.28, 4.109, 15.558], [4.921, 6.119, 18.362], [8.496, 1.771, 16.548], [-0.413, 8.89, 22.45], [6.586, 6.084, 22.39], [1.282, 1.765, 16.844], [1.336, 4.791, 22.021], [6.585, 2.206, 20.924], [-0.343, 7.012, 18.638], [1.173, 4.465, 17.224], [-0.413, 2.205, 20.922], [4.836, 3.325, 20.628], [0.149, 3.993, 14.974], [9.156, 4.414, 18.057], [1.172, 9.034, 17.111], [4.839, 0.799, 20.441], [8.337, 4.79, 22.022], [-0.416, 0.831, 22.394], [6.553, 1.99, 18.769], [-0.274, 6.782, 15.402], [4.275, 1.129, 14.681], [1.764, 5.216, 15.111], [5.841, 7.609, 14.683], [8.056, 9.635, 15.454], [4.702, 2.265, 16.816], [0.048, 9.681, 14.659], [8.272, 1.014, 14.337], [9.205, 5.446, 14.301], [6.457, 4.887, 17.826], [8.072, 7.467, 16.804]]}, "notes_on_the_results": {"known_limit": "Where our DFT code holds a lanthanide's 4f shell in the core, it uses pslibrary's PAW files with an added f projector. That projector was set by agreement with VASP, so a repeat in VASP isn't wholly independent. "}, "run_times": ["melt and quench of 2 cells with the learned potential PET-MAD, 64 runs (155 atoms): 2,363 to 4,359 s each on 4 vCPUs (AMD EPYC, Intel Xeon).", "r²SCAN relaxation in our DFT code, 127 runs (155 atoms): 109 to 729 s each on 16 vCPUs (AMD EPYC, Intel Xeon).", "HSE06 single point in our DFT code, 4 runs (155 atoms): 402 to 594 s each on 16 vCPUs (AMD EPYC)."]}